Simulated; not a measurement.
{"formula": "HgCdTe2", "space_group": "Cm", "property": "relaxed structure and formation energy", "method": {"name": "r²SCAN+rVV10", "program": "dft", "known_error": "On compounds with a large volume per atom in our tests, it missed measured formation enthalpies by 0.06 eV per atom and volumes by 1.7% on average. Its competing phases and elements may have used one too. Put on one zero, their energies agreed within 0.13 meV per atom in nine of ten, but about one magnetic run in fifty ended in another state."}, "notes": ["A learned potential took the relaxation's first steps, and DFT finished it. No distortion of lower symmetry was looked for, except any that an order of spins or orbitals brings, so the crystal may be unstable against one.", "The values with spin–orbit coupling rest on a further run, with no atom moved. All the others leave it out.", "The hull is built from a list of measured and predicted phases of these elements, in the same method. Most of those were relaxed by a learned potential and then loosely by DFT, which in a few left the potential's cell as it was.", "A label such as Hg1 counts that element's sites, in the structure's order.", "The formation energy is relative to solid Hg, hcp Cd and trigonal Te.", "Its two gaps alone don't show whether spin–orbit coupling has inverted the bands.", "With spin–orbit coupling a gap in r²SCAN+rVV10 is usually too narrow, unless the bands are inverted, so it needn't be nearer the real one than the gap without."], "caution": "Some of these results are doubtful; see the notes after them.", "structure": {"cell": {"a": 15.299, "b": 4.614, "c": 7.979, "beta": 100.05}, "sites": [["Hg", "2a", 0, 0, 0], ["Hg", "2a", 0.25, 0, 0.7497], ["Cd", "2a", 0.5001, 0, 0.4996], ["Cd", "2a", 0.7501, 0, 0.2491], ["Te", "2a", 0.1878, 0, 0.0629], ["Te", "2a", 0.4376, 0, 0.812], ["Te", "2a", 0.6872, 0, 0.5613], ["Te", "2a", 0.9374, 0, 0.3134]], "relaxed_in": "r²SCAN+rVV10", "before_relaxation": {"source": "a calculated one from the Alexandria database", "space_group": "Cm", "cell": {"a": 15.551, "b": 4.691, "c": 8.115, "beta": 100.02}, "sites": [["Hg", "2a", 0, 0, 0], ["Hg", "2a", 0.2494, 0, 0.7501], ["Cd", "2a", 0.4992, 0, 0.4993], ["Cd", "2a", 0.7498, 0, 0.2507], ["Te", "2a", 0.1878, 0, 0.0644], ["Te", "2a", 0.4372, 0, 0.8119], ["Te", "2a", 0.6863, 0, 0.5617], ["Te", "2a", 0.9368, 0, 0.3134]]}}, "values": {"formation_energy_eV_per_atom": -0.334, "energy_above_hull_meV_per_atom": 5, "cohesive_energy_eV_per_atom": 2.1, "band_gap_eV": 0.32, "gap_is_direct": true, "least_direct_gap_eV": 0.32, "density_g_per_cm3": 6.8, "volume_Å3_per_atom": 34.66, "magnetic_order": "none", "formation_energy_with_spin_orbit_eV_per_atom": -0.339, "band_gap_with_spin_orbit_eV": 0.07, "least_direct_gap_with_spin_orbit_eV": 0.07, "dimensions_of_bonding": 3, "is_polar": true, "nearest_neighbours_Å": {"Cd–Te": 2.82, "Hg–Te": 2.83}, "neighbours": {"Hg1 and Hg2": "4 Te at 2.83 Å [HgTe₄ tetrahedron]", "Cd1 and Cd2": "4 Te at 2.82 Å [CdTe₄ tetrahedron]", "Te1 and Te3": "2 Cd at 2.82 Å and 2 Hg at 2.83 Å", "Te2": "1 Cd at 2.82 Å and 3 Hg at 2.83 Å", "Te4": "3 Cd at 2.82 Å and 1 Hg at 2.83 Å"}, "lowest_mixture_of_other_formulas": [{"formula": "CdTe", "space_group": "F-43m", "share_of_atoms": 0.5, "formation_energy_eV_per_atom": -0.517, "structure_is_from": "the Materials Project"}, {"formula": "HgTe", "space_group": "F-43m", "share_of_atoms": 0.5, "formation_energy_eV_per_atom": -0.161, "structure_is_from": "the Materials Project"}], "energy_above_that_mixture_meV_per_atom": 5}, "notes_on_the_results": {"notes": ["With a gap as narrow as this crystal's, r²SCAN+rVV10 can put the wrong valley lowest, as it does in Ge.", "Through its 4 Te, each Hg shares corners with 5 Hg (Hg–Te–Hg 109°) and 7 Cd. Through its 4 Te, each Cd shares corners with 7 Hg and 5 Cd (Cd–Te–Cd 110°).", "Another structure of this formula, one from the Materials Project in space group R3m, lies 1 meV per atom below the crystal, which counts as a tie, and has nearly the same volume.", "No moments survive from a start with parallel spins.", "The band gap is direct, at Γ.", "In r²SCAN+rVV10, a gap as narrow as this crystal's is often half the real one, or less."]}, "run_times": {"relaxation_and_ground_state": ["The learned potential PET-MAD, first guess at the structure, which DFT may not use (8 atoms): 13 s on 4 vCPUs (AMD EPYC).", "r²SCAN+rVV10 single point, 5 runs (8 atoms): from 9 s (48 k-points, light settings) to 22 s (36 k-points, spin-polarised) on 4 vCPUs (AMD EPYC), summing to 81 s.", "r²SCAN+rVV10 relaxation (8 atoms, 80 k-points, 6 steps): 13 s on 16 vCPUs (AMD EPYC).", "r²SCAN+rVV10 single point with band energies (8 atoms, 80 k-points, bands at 141 k-points): 15 s on 16 vCPUs (AMD EPYC).", "r²SCAN+rVV10 single point with band energies, 2 runs (8 atoms, 80 k-points, bands at 5 k-points): 12 to 15 s each on 4 vCPUs (AMD EPYC).", "r²SCAN+rVV10+SOC single point with band energies, 2 runs (8 atoms, 48 k-points): 14 s (bands at 9 k-points) and 17 s (with a search for the band edges over many further k-points) on 16 vCPUs (AMD EPYC).", "Together these used 24 vCPU-minutes."]}}